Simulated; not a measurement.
{"formula": "TaZn2In", "space_group": "P4/mmm", "property": "plasma frequency and Fermi velocity", "method": {"name": "r²SCAN", "program": "The DFT code and BoltzTraP2 26.3.1", "known_error": "In our tests on 28 metals, its plasma frequencies missed the measured ones by 13% in the median and were mostly too high, most of all in the magnets Fe and FeSn, at 1.7 and 2.6 times the measured."}, "notes": ["BoltzTraP2 interpolated the bands from 294 irreducible k-points. The sums over the Fermi surface are at 300 K, without spin–orbit coupling. The plasma frequency is Drude's, unscreened. All electrons are taken to have one mean free path λ, which isn't calculated. Correlations that make electrons heavier are left out."], "structure": {"cell": {"a": 4.074, "c": 3.983}, "sites": [["Ta", "1a", 0, 0, 0], ["Zn", "2e", 0, 0.5, 0.5], ["In", "1c", 0.5, 0.5, 0]], "relaxed_in": "r²SCAN", "starting_structure": "a calculated one from the Alexandria database"}, "values": {"plasma_frequency_eV": 5.03, "rms_fermi_velocity_1e5_m_per_s": 8.57, "resistivity_times_mean_free_path_1e-16_ohm_m2": 17.8, "lowest_plasma_frequency_eV": 4.96, "highest_plasma_frequency_eV": 5.17, "resistivity_times_mean_free_path_along_best_axis_1e-16_ohm_m2": 16.6, "resistivity_times_mean_free_path_along_worst_axis_1e-16_ohm_m2": 18.5}, "ground_state": {"method": "r²SCAN", "program": "dft", "energy_above_hull_meV_per_atom": 120, "magnetic_order": "none"}, "notes_on_the_results": {"notes": ["The plasma frequency is 4.96 eV in the ab plane and 5.17 along c, with a root mean square of 5.03. On their own k-mesh, these sums have 0.22 states per eV and atom at the Fermi level.", "The resistivity times λ is 18.5 × 10⁻¹⁶ Ω m² in the ab plane and 16.6 along c, with a harmonic mean of 17.8."]}, "run_times": {"this_property": ["r²SCAN single point with band energies, 3 runs (4 atoms, 640 k-points): from 8 s (bands at 115 k-points) to 18 s (bands at 320 k-points) on 4 vCPUs (Intel Xeon), summing to 40 s.", "BoltzTraP2, band interpolation and Boltzmann transport, 2 runs (4 atoms, 2 bands): 5 s (115 irreducible k-points) and 6 s (294 irreducible k-points) on 4 vCPUs (Intel Xeon).", "Together these used 3.4 vCPU-minutes."]}}